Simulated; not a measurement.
{"formula": "Ba2Sb", "space_group": "I4/mmm", "property": "electron–phonon coupling and superconductivity", "method": {"name": "Harmonic phonons and their coupling to the electrons by linear response in PBEsol, with spin–orbit coupling, and then the isotropic Eliashberg equations, with an assumed μ* of 0.13, the conventional value (arXiv:cond-mat/9604124), which we take at the phonons' root mean square energy", "program": "dft", "known_error": "In our tests on 11 heavy superconductors it gave 0.4 to 3.4 times the measured transition temperatures, and typically 0.8 times."}, "notes": ["The mesh of phonons stands for a supercell 14 Å wide. The electrons' smearing of 0.4 eV, with which the phonons were calculated, can hide a weak charge-density wave. For the sums over the Fermi surface, the phonons and their coupling were interpolated onto a much denser mesh.", "Our own script gets the gap at 0 K, which is Δ and not 2Δ, from the isotropic transition by Mitrović's fit, the coherence length from that gap, and the penetration depth from λ and the plasma energy, as means over directions for a crystal without defects.", "It's in PBEsol since we don't run r²SCAN's linear response with spin–orbit coupling."], "caution": "Some of these results are doubtful; see the notes after them.", "structure": {"cell": {"a": 5.195, "c": 18.937}, "sites": [["Ba", "4c", 0, 0.5, 0], ["Ba", "4e", 0, 0, 0.1803], ["Sb", "4e", 0, 0, 0.3661]], "relaxed_in": "r²SCAN+rVV10", "starting_structure": "a calculated one from the Materials Project"}, "values": {"electron_phonon_coupling_lambda": 0.78, "lambda_by_the_element_that_moves": {"Ba": 0.59, "Sb": 0.19}, "three_lowest_branches_share_of_lambda_percent": 46, "most_strongly_coupled_share_of_the_zone_that_gives_half_of_lambda_percent": 27, "superconducting_temperature_K": 2.5, "superconducting_temperature_at_other_mu_star_K": {"0.10": 3.2, "0.16": 1.9}, "superconducting_temperature_anisotropic_K": 3.4, "superconducting_temperature_by_mcmillans_formula_K": 2.6, "superconducting_temperature_by_allen_and_dynes_formula_K": 2.7, "superconducting_gap_meV": 0.39, "gap_spread_percent": 150, "london_penetration_depth_nm": 120, "coherence_length_nm": 92, "sommerfeld_coefficient_with_phonon_enhancement_mJ_per_K2_per_mol_of_formula_units": 9.9, "states_of_both_spins_at_fermi_level_per_eV_per_atom": 0.79, "plasma_energy_eV": 2.2, "root_mean_square_fermi_speed_1e6_m_per_s": 0.31, "coupling_weighted_logarithmic_mean_phonon_energy_meV": 6.3, "coupling_weighted_root_mean_square_phonon_energy_meV": 7.2, "lambda_times_mean_square_phonon_energy_meV2": 40, "phonon_energy_below_which_half_of_lambda_lies_meV": 5.6, "highest_phonon_energy_meV": 14}, "ground_state": {"method": "r²SCAN+rVV10", "program": "dft", "energy_above_hull_meV_per_atom": 22, "magnetic_order": "none", "kind_of_order_is_decided_in_this_method": false}, "notes_on_the_results": {"notes": ["The values aren't for the structure given, but for the one to which it relaxes again in PBEsol without dispersion forces or spin–orbit coupling, where its volume is 3.8% smaller.", "The density of states is averaged over much less than 0.1 eV, and a mean over that range differs from it.", "The anisotropic transition temperature is from equations that let the gap vary over the Fermi surface, and follow the density of states away from the Fermi level. At a quarter of that temperature, the middle 90% of the states at the Fermi level have gaps of 0.08 to 0.76 meV, a spread of 154% of their mean. Those gaps fall into two groups, with about 15% of the states near 0.08 and the rest near 0.49 meV.", "The isotropic gap and coherence length may be far off in a crystal with two groups of gaps.", "With an eighth of the points on the mesh for the Fermi surface, λ comes out 1% lower, and the transition within 0.1 K. The density of states on the mesh for the Fermi surface is 8% above the converged one, so λ is probably about as much too high. The figure that is given for the states at the Fermi level is the converged one, and not the mesh's. There were 2 runs, in which the phonons' mesh, the k-points and the Fermi surface's mesh stood for supercells of the following widths. At 14, 29 and 86 Å, the Fermi surface wasn't well resolved, and λ was 0.78. The run at 14, 29 and 115 Å gave this result. The phonons' own mesh wasn't refined. The phonons were calculated directly at none of the wavevectors that would double the primitive cell, so an instability there could be missed.", "The remaining notes are on the crystal's structure and ground state.", "The magnetic order is undecided, since the lowest states are too close to rank with confidence."]}, "run_times": {"this_property": ["PBEsol single point (6 atoms, 36 k-points): 4 s on 4 vCPUs (AMD EPYC).", "PBEsol relaxation, 2 runs (6 atoms): 8 s (147 k-points, 5 steps) and 9 s (392 k-points, 4 steps) on 4 vCPUs (AMD EPYC).", "PBEsol+SOC DFPT electron–phonon coupling with its ground state, Boltzmann resistivity and Eliashberg equations, 2 runs (6 atoms, 72 k-points, 9-point q-mesh): 32 min (1,944-point fine k- and q-mesh) and 35 min (4,608-point fine k- and q-mesh) on 60 vCPUs (Intel Xeon).", "Together these used 67 vCPU-hours."]}}